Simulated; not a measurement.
{"formula": "Ba2SrTi2O7", "space_group": "I4/mmm", "property": "spin–orbit splittings at the band edges", "method": {"name": "r²SCAN with spin–orbit coupling", "program": "dft", "known_error": "In our tests on 11 semiconductors with no atom heavier than tellurium, r²SCAN's split-off energies were typically 5% under the measured ones (in Carrier and Wei, arXiv:cond-mat/0403409), while its gaps are usually too narrow, and its spin splittings have had only one test against measurement (Sakano et al., arXiv:1205.3005)."}, "notes": ["The bands, and so the gap, were made self-consistent with spin–orbit coupling, with no atom moved.", "The crystal has an inversion, which with time reversal keeps every level twofold, so no band's spins are split.", "Coordinates of k are in the reciprocal axes of the conventional cell.", "The remaining notes are on the crystal's structure and ground state.", "The gap in r²SCAN is typically 20 to 30% too narrow, by our tests."], "values": {"r²SCAN_gap_without_the_coupling_eV": 2.35, "r²SCAN_gap_with_the_coupling_eV": 2.35, "valence_top_at": "zone-boundary point k = (0.5, 0, 0.5)", "conduction_bottom_at": "Γ", "valence_spin_splitting_meV": 0, "valence_spin_splitting_coefficient_α_eV_Å": 0, "conduction_spin_splitting_meV": 0, "conduction_spin_splitting_coefficient_α_eV_Å": 0}, "structure": {"cell": {"a": 3.965, "c": 21.178}, "sites": [["Ba", "4e", 0, 0, 0.1826], ["Sr", "2a", 0, 0, 0], ["Ti", "4e", 0, 0, 0.4075], ["O", "2b", 0, 0, 0.5], ["O", "4e", 0, 0, 0.3149], ["O", "8g", 0, 0.5, 0.0908]], "relaxed_in": "r²SCAN", "starting_structure": "a calculated one, made by putting other elements into a structure from the Materials Project or the Crystallography Open Database and relaxing it with the learned potential PET-OMat"}, "ground_state": {"method": "r²SCAN", "program": "dft", "energy_above_hull_meV_per_atom": 10, "magnetic_order": "none"}, "notes_on_the_results": {"notes": ["Without the coupling, neither edge is a threefold level that lies clear of the other bands, so no split-off energy is given."]}, "run_times": {"this_property": ["r²SCAN+SOC single point with band energies (12 atoms, 64 k-points, with a search for the band edges over many further k-points): 12 s on 16 vCPUs (AMD EPYC)."]}}